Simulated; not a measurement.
{"formula": "NiRuF5", "space_group": "C2/c", "property": "phonon spectrum", "method": {"name": "harmonic phonons by finite displacements in r²SCAN+U", "program": "Our DFT code for the forces and phonopy 4.13 for the interpolation, with our own scripts for the force constants and sums", "known_error": "In our tests of r²SCAN, 11 of 136 crystals with a measured structure had an imaginary mode, and in 7 crystals whose lowest mode was at 20i to 73i cm⁻¹, VASP's lay within 9 cm⁻¹ of it."}, "notes": ["The force constants are from frozen waves at 6 distinct wavevectors, on a superlattice that is at least 10 Å across.", "The LO–TO splitting is from Born charges and ε∞ found by perturbation theory in our DFT code with PBEsol+U, on the crystal as relaxed in PBEsol+U, with a U of 6.2 eV on Ni and 3.5 eV on Ru, so the longitudinal modes and the highest frequency are less sure than the rest.", "The optical frequencies at Γ are without the shift of the longitudinal modes.", "The zone's boundary is listed only where a wave doubles the cell.", "The dispersion's lines are in the reciprocal axes of the conventional cell, and run from Γ up to the wave that doubles the primitive cell. A point with * is interpolated, which is least sure for the lowest branches, and can make a real mode imaginary. At ζ = 0 the longitudinal modes have their shift for that direction.", "A negative frequency is an imaginary one.", "Wavevectors q are in the reciprocal axes of the conventional cell.", "The remaining notes are on the crystal's structure and ground state.", "r²SCAN+U can choose the wrong magnetic order, or give one to a crystal that really has none."], "caution": "Some of these results are doubtful; see the notes after them.", "structure": {"cell": {"a": 7.83, "b": 6.932, "c": 7.922, "beta": 116.93}, "sites": [["Ni", "4e", 0, 0.0954, 0.25], ["Ru", "4c", 0.25, 0.25, 0], ["F", "4e", 0, 0.7916, 0.25], ["F", "8f", 0.1097, 0.2862, 0.15], ["F", "8f", 0.2105, 0.0317, 0.4992]], "relaxed_in": "r²SCAN+U (U = 2.4 eV on Ni)", "starting_structure": "a calculated one from the Alexandria database"}, "values": {"has_imaginary_modes": true, "most_imaginary_frequency_cm-1": -95, "most_imaginary_at": "Γ", "highest_frequency_cm-1": 631, "optical_frequencies_at_gamma_cm-1": [-95, 53, 74, 98, 111, 124, 127, 138, 159, 159, 178, 180, 180, 207, 210, 211, 212, 243, 255, 301, 306, 330, 356, 371, 393, 397, 419, 426, 431, 474, 485, 486, 505, 506, 516, 526, 575, 583, 590], "highest_longitudinal_frequency_at_gamma_cm-1": 630, "frequencies_at_zone_boundary_cm-1": {"q = (1/2, 1/2, 1/2)": [-57, -18, -17, 52, 80, 88, 96, 101, 115, 135, 144, 149, 159, 161, 174, 193, 195, 197, 204, 232, 249, 256, 298, 304, 327, 364, 379, 396, 404, 417, 425, 439, 473, 479, 488, 509, 524, 527, 528, 579, 591, 610], "q = (1/2, 1/2, 0)": [-54, 13, 50, 68, 91, 99, 106, 108, 111, 124, 147, 148, 155, 156, 169, 182, 198, 199, 208, 234, 268, 271, 275, 282, 338, 346, 384, 387, 406, 415, 431, 438, 478, 482, 508, 510, 519, 520, 563, 568, 594, 595], "q = (0, 0, 1/2)": [-45, -45, 47, 47, 59, 59, 108, 108, 111, 111, 158, 158, 169, 169, 192, 192, 195, 195, 214, 214, 271, 271, 279, 279, 340, 340, 386, 386, 406, 406, 436, 436, 484, 484, 506, 506, 511, 511, 579, 579, 587, 587], "q = (1, 0, 0)": [-31, 46, 63, 81, 87, 94, 103, 116, 128, 133, 134, 139, 144, 147, 160, 163, 188, 189, 220, 229, 252, 262, 292, 308, 328, 358, 384, 401, 405, 419, 428, 434, 473, 485, 507, 515, 515, 517, 529, 573, 584, 599], "q = (1, 0, 1/2)": [36, 36, 68, 68, 105, 105, 113, 113, 124, 124, 133, 133, 154, 154, 156, 156, 195, 195, 225, 225, 268, 268, 282, 282, 342, 342, 391, 391, 415, 415, 430, 430, 486, 486, 509, 509, 515, 515, 553, 553, 598, 598]}, "dispersion_cm-1": {"(ζ, 0, 0)": {"ζ = 0": [-95, 0, 0, 0, 53, 82, 98, 111, 124, 127, 138, 159, 159, 178, 180, 180, 207, 211, 212, 217, 243, 255, 301, 306, 330, 356, 373, 393, 397, 419, 431, 438, 485, 486, 499, 505, 510, 516, 575, 583, 589, 590], "ζ = 1/2*": [-62, 46, 52, 77, 79, 90, 102, 118, 124, 128, 136, 145, 161, 163, 165, 170, 190, 198, 216, 237, 261, 274, 281, 282, 338, 342, 388, 389, 410, 412, 429, 436, 483, 485, 505, 508, 511, 519, 552, 581, 590, 601], "ζ = 1": [-31, 46, 63, 81, 87, 94, 103, 116, 128, 133, 134, 139, 144, 147, 160, 163, 188, 189, 220, 229, 252, 262, 292, 308, 328, 358, 384, 401, 405, 419, 428, 434, 473, 485, 507, 515, 515, 517, 529, 573, 584, 599]}, "(0, ζ, 0)": {"ζ = 0": [-95, 0, 0, 0, 53, 74, 100, 111, 124, 127, 138, 159, 159, 179, 180, 183, 207, 210, 211, 212, 243, 255, 301, 307, 330, 356, 371, 397, 406, 419, 426, 445, 474, 485, 486, 506, 516, 526, 574, 575, 587, 590], "ζ = 1/2*": [-73, 28, 40, 43, 56, 88, 112, 117, 123, 126, 136, 137, 152, 168, 174, 177, 200, 201, 212, 225, 254, 257, 293, 304, 328, 359, 376, 393, 412, 416, 426, 442, 475, 478, 492, 514, 523, 531, 555, 571, 581, 596], "ζ = 1": [-31, 46, 63, 81, 87, 94, 103, 116, 128, 133, 134, 139, 144, 147, 160, 163, 188, 189, 220, 229, 252, 262, 292, 308, 328, 358, 384, 401, 405, 419, 428, 434, 473, 485, 507, 515, 515, 517, 529, 573, 584, 599]}, "(0, 0, ζ)": {"ζ = 0": [-95, 0, 0, 0, 53, 74, 98, 111, 124, 127, 139, 159, 159, 178, 180, 183, 209, 211, 212, 213, 244, 255, 301, 306, 330, 356, 371, 393, 397, 419, 431, 437, 485, 486, 498, 505, 507, 516, 575, 583, 590, 596], "ζ = 1/4*": [-83, 25, 25, 54, 61, 61, 96, 98, 121, 124, 148, 160, 165, 175, 183, 184, 204, 204, 213, 215, 251, 263, 293, 296, 334, 349, 378, 391, 400, 414, 433, 437, 485, 485, 503, 505, 507, 516, 575, 585, 587, 592], "ζ = 1/2": [-45, -45, 47, 47, 59, 59, 108, 108, 111, 111, 158, 158, 169, 169, 192, 192, 195, 195, 214, 214, 271, 271, 279, 279, 340, 340, 386, 386, 406, 406, 436, 436, 484, 484, 506, 506, 511, 511, 579, 579, 587, 587]}}, "density_of_states": {"bin_width_cm-1": 40, "percent_of_modes": [3, 6, 8, 11, 11, 6, 5, 4, 5, 5, 9, 3, 10, 4, 6, 1], "percent_imaginary": 2.8}, "mean_frequency_cm-1": null, "zero_point_energy_meV_per_atom": null, "vibrational_entropy_J_per_K_mol_atoms": null, "isochoric_heat_capacity_J_per_K_mol_atoms": null}, "ground_state": {"method": "r²SCAN+U", "program": "our DFT code", "energy_above_hull_meV_per_atom": 172, "magnetic_order": "antiferromagnetic", "kind_of_order_is_decided_in_this_method": false}, "notes_on_the_results": {"notes": ["There are imaginary modes at 5 of the 6 wavevectors that were calculated. The lowest calculated mode is 95i cm⁻¹ at Γ. It has 79% of its kinetic energy on F and 21% on Ni. F moves furthest. So the crystal would distort at 0 K, unless zero-point motion prevents it. Heat can make such a structure stable, which harmonic phonons can't show.", "The sums over the modes don't count as values, since they need every mode to be real. With every imaginary mode, which is 2.8% of all, taken as a real one of the same size, the sums over the zone give a mean frequency of 290 cm⁻¹, a zero-point energy of 53.9 meV per atom, and at 298 K an entropy of 25.5 and a heat capacity of 20.6 J/(K·mol of atoms). The lowest gap in the spectrum runs from 308 to 327 cm⁻¹.", "The forces are those of its calculated antiferromagnetic order at 0 K.", "The remaining notes are on the crystal's structure and ground state.", "The magnetic order is undecided, since the lowest states are too close to rank with confidence.", "The crystal has moments on Ru, which has no U, and in our tests on such compounds the gap in r²SCAN+U was typically a third of HSE06's.", "The ground state leaves out spin–orbit coupling, which is strong on Ru, and can change or remove the moments, and with them the order and any gap."]}, "run_times": {"this_property": ["Our DFT code, r²SCAN+U single point, 107 runs (spin-polarised): from 2.5 min (28 atoms, 144 k-points) to 27 min (56 atoms, 72 k-points) on 16 vCPUs (Intel Xeon), summing to 19 h.", "Our DFT code, PBEsol+U single point, 2 runs (28 atoms, 36 k-points, spin-polarised): 49 to 60 s each on 4 vCPUs (Intel Xeon).", "Our DFT code, PBEsol+U single point (28 atoms, 96 k-points, spin-polarised): 28 s on 16 vCPUs (Intel Xeon).", "Our DFT code, PBEsol+U search for the lowest filling of the orbitals (28 atoms, 8 k-points, spin-polarised, light settings): 6.0 min on 4 vCPUs (Intel Xeon).", "Our DFT code, PBEsol+U relaxation (28 atoms, 36 k-points, spin-polarised, 7 steps): 35 s on 16 vCPUs (Intel Xeon).", "Our DFT code, PBEsol+U single point with band energies, 2 runs (28 atoms, 96 k-points, spin-polarised): 30 s (bands at 27 k-points) and 41 s (bands at 73 k-points) on 16 vCPUs (Intel Xeon).", "Our DFT code, PBEsol+U DFPT permittivity and Born charges with their ground state (28 atoms, 40 k-points, 48-point k-mesh for the field's response in a reduced basis, spin-polarised): 16 min on 16 vCPUs (Intel Xeon).", "phonopy, phonon spectrum and thermal properties from given force constants (14 atoms): 7 s on 4 vCPUs (AMD EPYC).", "phonopy, phonon density of states from given force constants (14 atoms): 5 s on 4 vCPUs (AMD EPYC).", "phonopy, phonon dispersion from given force constants (14 atoms): 1 s on 4 vCPUs (AMD EPYC).", "Together these used 301 vCPU-hours."]}}